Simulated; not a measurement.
{"formula": "V6Mo5Rh", "space_group": "Immm", "property": "optical response and colour of a metal", "method": {"name": "r²SCAN", "program": "dft", "known_error": "In our tests on 21 metals, its reflectance near 633 nm missed the measured one by 4 percentage points in the median, but by 19 to 28 in copper, TiN and AuAl₂, and in an earlier test by 38 in VN."}, "notes": ["The spectrum is that of independent particles, without local fields or spin–orbit coupling. The free electrons' damping isn't calculated, but taken as 0.1 eV. The transitions between bands are smeared by 0.1 eV, and their lifetimes, which would smooth peaks and dips, are left out.", "A reflectance is a flat surface's at normal incidence, and the colour is that of its mirror reflection in daylight. They and ε are means over polarisations. The film is free-standing and has that mean ε, and the sunlight is AM1.5G. The sphere is far smaller than the wavelength, and a value for a range is a mean over photon energy. The dip is the lowest clear local minimum from 390 to 750 nm, and its place is only rough.", "The lowest plasmon is taken as the first energy at which ε₁ rises through zero with an ε₂ under 2, or under 5 if that zero is sharp. The strongest peak of energy loss can lie far higher. Over 8 eV ε₁ often grazes zero, so the plasmon can be many eV wide, and another zero could have counted. Its energy hasn't been tested against measurement."], "structure": {"cell": {"a": 4.31, "b": 6.085, "c": 12.93}, "sites": [["V", "4g", 0, 0.2461, 0], ["V", "8l", 0, 0.2519, 0.3324], ["Mo", "2b", 0, 0.5, 0.5], ["Mo", "4i", 0, 0, 0.1671], ["Mo", "4j", 0.5, 0, 0.3361], ["Rh", "2c", 0.5, 0.5, 0]], "relaxed_in": "r²SCAN", "starting_structure": "a calculated one from the Alexandria database"}, "values": {"unscreened_plasma_energy_of_free_electrons_eV": 5.52, "least_unscreened_plasma_energy_over_polarisations_eV": 5.34, "polarisation_of_plasmon_and_onset": "none, as they are those of the mean ε", "lowest_plasmon_eV": 11.09, "interband_onset_eV": null, "reflectance_percent": {"450 nm": 58, "550 nm": 60, "633 nm": 64, "650 nm": 65}, "permittivity_at_633_nm": {"ε1": -6.5, "ε2": 31}, "dip_in_reflectance": {"wavelength_nm": 420, "reflectance_percent": 57}, "interband_ε2": {"0.5 eV": 121, "0.75 eV": 65, "1 eV": 55, "1.25 eV": 46, "1.5 eV": 37, "2 eV": 29, "3 eV": 25, "5 eV": 13}, "plasmonic_quality_−ε1/ε2_at_633_nm": 0.21, "colour_CIELAB": {"L*": 82, "a*": 2, "b*": 3, "C*": 3}, "sunlight_absorbed_by_an_opaque_piece_percent": 33, "daylight_through_a_10_nm_film_percent": 15, "width_of_hyperbolic_range_eV": 0.0, "absorption_of_a_small_sphere_in_water_um2_per_um3": {"400 to 700 nm": 9.7, "700 to 1350 nm": 3.3}, "mean_interband_ε2_from_800_to_2500_nm": 59}, "ground_state": {"method": "r²SCAN", "program": "dft", "energy_above_hull_meV_per_atom": 0, "magnetic_order": "none"}, "notes_on_the_results": {"notes": ["The free electrons' plasma energy is 5.52 eV (5.5 along a, 5.8 along b and 5.3 along c). The mean ε₁ first rises through zero at 2.58 eV, but with an ε₂ of 25 that is too damped to count as a plasmon. The lowest zero that is sharp, or has little loss, is the plasmon at 11.09 eV.", "The mean ε₂ of the transitions between bands is already over 1 at 0.3 eV, the lowest energy that is looked at, so no onset is given. A clear window, in which it stays under 1 just above the plasmon, is looked for only where the plasmon lies under 5 eV.", "At 633 nm, depending on the polarisation, it reflects 63% along a, 66% along b and 64% along c, a contrast of 3 points.", "The absorption of a small sphere of it in water has no strong, clear peak between 0.5 and 5 eV, but rises to 32 μm² per μm³ by 5 eV. The sphere's plasmon needs ε₁ near −3.5 and a small ε₂.", "From 2.50 eV to 3.27 eV, ε₁ is negative for one polarisation and positive for another. But to count as hyperbolic it has to be larger in size than ε₂ in both, and no such range is 0.05 eV wide. Within that stretch it comes nearest at 2.60 eV, where ε is 0.54 + 26i along a, 0.36 + 24i along b and −0.60 + 26i along c."]}, "run_times": {"this_property": ["r²SCAN single point with independent-particle optics (12 atoms, 360 k-points, 180-point k-mesh for the optics, 197 bands, k·p interpolation between the k-points): 3.4 min on 4 vCPUs (AMD EPYC)."]}}